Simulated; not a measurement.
{"material": "Tl(0001) on Ni₂Si(210) (Co₂Si structure)", "family": "metal films on silicides and a germanide", "design": {"metal": "Tl(0001)", "substrate": "Ni2Si(210)"}, "interface": "Tl(0001) on Ni₂Si(210) (Co₂Si structure)", "metal_structure": "hcp", "model": "A clean film on a clean face, at 0 K. It is strained to a common cell with at least six of its atoms to a layer, and never to a smaller one or a multiple of that, even where the two lattices match, so it usually meets the face at many different sites. The work of adhesion is the work to part them, or twice the metal's surface energy if that is less. The contact angle follows from it by the Young–Dupré equation.", "method": "r²SCAN+rVV10 with PAW at 450 eV, in the DFT code. The learned potential PET-MAD searched for the face's reconstruction and the film's placing, and DFT relaxed the lowest that it found, with the ceramic's lower half held and the film's outer layers rigid. There is no dipole correction. Each material's crystal and surface energy, and an insulator's band edges, were calculated once beforehand, and aren't among this design's timed runs.", "check_against_measurements": {"summary": "No measurement of wetting was found for these crystals, so the values are unchecked. On insulating oxides and halides, the same method's changes were 0.73 J/m² off, against 0.84 for predicting none.", "properties": {}}, "work_of_adhesion_J_per_m2": 0.94, "work_to_part_J_per_m2": 1.61, "work_to_part_before_sides_relax_J_per_m2": 1.8, "work_to_part_by_PET_MAD_J_per_m2": 1.34, "given_back_as_sides_relax_J_per_m2": {"film": 0.1, "ceramic": 0.09}, "contact_angle_degrees": 0, "metal_surface_energy_J_per_m2": 0.47, "ceramic_surface_energy_mean_of_both_faces_J_per_m2": 2.19, "first_layer_above_highest_ceramic_atom_angstrom": 2.24, "first_layer_to_nearest_ceramic_atom": {"Tl–Si": {"least_angstrom": 2.84, "mean_angstrom": 3.17, "film_atoms": 12, "film_atoms_near_the_least": 8, "near_means_within_angstrom": 0.35}, "Tl–Ni": {"least_angstrom": 2.6, "mean_angstrom": 2.79, "film_atoms": 12, "film_atoms_near_the_least": 10, "near_means_within_angstrom": 0.35}}, "in_the_top_angstrom_of_a_cell_of_the_bare_face": "4 Si and 8 Ni", "area_angstrom2": 124.1, "film_principal_strains": [0.0027, -0.0216], "angle_as_laid_between_film_shortest_in_plane_bond_and_face_shortest_repeat_degrees": 0.0, "k_mesh": [4, 2, 1], "crystals": ["Ni₂Si is indexed in Pnma, with a = 4.908 Å, b = 3.693 Å, c = 6.997 Å, as DFT relaxed it. It started from the Crystallography Open Database's entry 2310985, which PET-MAD relaxed first."], "structure_relaxed_by_PET_MAD": {"cell_angstrom": [[0.0, 6.997, 0.0], [-17.737, 0.0, 0.0], [0.0, 0.0, 30.788]], "elements": ["Si", "Si", "Si", "Si", "Ni", "Ni", "Ni", "Ni", "Ni", "Ni", "Ni", "Ni", "Ni", "Ni", "Ni", "Ni", "Ni", "Ni", "Ni", "Ni", "Si", "Si", "Si", "Si", "Si", "Si", "Si", "Si", "Ni", "Ni", "Ni", "Ni", "Ni", "Ni", "Ni", "Ni", "Ni", "Ni", "Ni", "Ni", "Ni", "Ni", "Ni", "Ni", "Si", "Si", "Si", "Si", "Si", "Si", "Si", "Si", "Ni", "Ni", "Ni", "Ni", "Ni", "Ni", "Ni", "Ni", "Ni", "Ni", "Ni", "Ni", "Ni", "Ni", "Ni", "Ni", "Si", "Si", "Si", "Si", "Si", "Si", "Si", "Si", "Ni", "Ni", "Ni", "Ni", "Ni", "Ni", "Ni", "Ni", "Ni", "Ni", "Ni", "Ni", "Ni", "Ni", "Ni", "Ni", "Si", "Si", "Si", "Si", "Si", "Si", "Si", "Si", "Ni", "Ni", "Ni", "Ni", "Ni", "Ni", "Ni", "Ni", "Ni", "Ni", "Ni", "Ni", "Ni", "Ni", "Ni", "Ni", "Si", "Si", "Si", "Si", "Tl", "Tl", "Tl", "Tl", "Tl", "Tl", "Tl", "Tl", "Tl", "Tl", "Tl", "Tl", "Tl", "Tl", "Tl", "Tl", "Tl", "Tl", "Tl", "Tl", "Tl", "Tl", "Tl", "Tl", "Tl", "Tl", "Tl", "Tl", "Tl", "Tl", "Tl", "Tl", "Tl", "Tl", "Tl", "Tl", "Tl", "Tl", "Tl", "Tl", "Tl", "Tl", "Tl", "Tl", "Tl", "Tl", "Tl", "Tl"], "positions_angstrom": [[-1.596, 4.337, 5.5], [-10.465, 4.337, 5.5], [-6.028, 6.163, 5.505], [-14.896, 6.163, 5.505], [-3.772, 5.594, 5.677], [-12.64, 5.594, 5.677], [-8.207, 4.902, 5.678], [-17.076, 4.902, 5.678], [-5.788, 3.937, 5.796], [-14.657, 3.937, 5.796], [-1.353, 6.564, 5.795], [-10.222, 6.564, 5.795], [-3.391, 3.1, 6.119], [-12.26, 3.1, 6.119], [-7.825, 0.4, 6.119], [-16.694, 0.4, 6.119], [-5.504, 1.392, 6.186], [-14.372, 1.392, 6.186], [-1.068, 2.112, 6.185], [-9.936, 2.112, 6.185], [-3.207, 0.841, 6.126], [-12.076, 0.841, 6.126], [-7.64, 2.659, 6.125], [-16.509, 2.659, 6.125], [-4.586, 4.32, 7.607], [-13.454, 4.32, 7.607], [-0.152, 6.175, 7.606], [-9.021, 6.175, 7.606], [-2.364, 4.958, 7.647], [-11.232, 4.958, 7.647], [-6.799, 5.538, 7.648], [-15.668, 5.538, 7.648], [-0.03, 3.887, 7.784], [-8.898, 3.887, 7.784], [-4.464, 6.609, 7.783], [-13.333, 6.609, 7.783], [-6.468, 3.054, 8.124], [-15.336, 3.054, 8.124], [-2.033, 0.445, 8.124], [-10.902, 0.445, 8.124], [-8.604, 1.446, 8.273], [-17.473, 1.446, 8.273], [-4.169, 2.053, 8.274], [-13.038, 2.053, 8.274], [-6.369, 0.784, 8.234], [-15.237, 0.784, 8.234], [-1.935, 2.716, 8.233], [-10.803, 2.716, 8.233], [-7.666, 4.295, 9.642], [-16.535, 4.295, 9.642], [-3.232, 6.2, 9.642], [-12.101, 6.2, 9.642], [-5.446, 4.945, 9.647], [-14.315, 4.945, 9.647], [-1.012, 5.55, 9.647], [-9.88, 5.55, 9.647], [-3.131, 3.918, 9.795], [-12.0, 3.918, 9.795], [-7.565, 6.577, 9.795], [-16.434, 6.577, 9.795], [-0.7, 3.085, 10.149], [-9.572, 3.088, 10.164], [-5.13, 0.41, 10.152], [-14.005, 0.415, 10.146], [-2.834, 1.455, 10.309], [-11.717, 1.451, 10.341], [-7.281, 2.043, 10.317], [-16.152, 2.047, 10.333], [-0.61, 0.784, 10.279], [-9.484, 0.789, 10.282], [-5.05, 2.712, 10.27], [-13.921, 2.714, 10.275], [-6.307, 6.219, 11.758], [-15.173, 6.23, 11.762], [-1.863, 4.256, 11.772], [-10.74, 4.282, 11.774], [-4.093, 5.494, 11.669], [-12.965, 5.546, 11.684], [-8.535, 4.991, 11.674], [-17.406, 4.963, 11.69], [-6.236, 3.934, 11.816], [-15.111, 3.939, 11.829], [-1.8, 6.542, 11.824], [-10.66, 6.569, 11.838], [-3.768, 3.063, 12.179], [-12.652, 3.098, 12.192], [-8.208, 0.434, 12.202], [-17.082, 0.414, 12.202], [-1.417, 1.992, 12.283], [-10.299, 2.009, 12.323], [-5.872, 1.492, 12.272], [-14.711, 1.499, 12.284], [-3.682, 0.757, 12.359], [-12.502, 0.796, 12.468], [-8.121, 2.742, 12.396], [-16.967, 2.715, 12.444], [-0.613, 6.21, 13.798], [-9.45, 6.272, 13.801], [-5.025, 4.232, 13.785], [-13.907, 4.302, 13.774], [-7.216, 5.461, 13.774], [-16.093, 5.492, 13.783], [-2.791, 4.973, 13.79], [-11.654, 5.072, 13.786], [-0.469, 3.946, 13.945], [-9.34, 3.983, 13.901], [-4.909, 6.499, 13.844], [-13.778, 6.558, 13.903], [-6.864, 2.979, 14.244], [-15.758, 3.046, 14.318], [-2.492, 0.433, 14.252], [-11.312, 0.528, 14.386], [-4.559, 1.984, 14.324], [-13.448, 2.066, 14.398], [-0.161, 1.443, 14.41], [-8.967, 1.483, 14.441], [-2.386, 2.712, 14.234], [-11.285, 2.83, 14.222], [-6.789, 0.709, 14.243], [-15.701, 0.755, 14.209], [-4.691, 6.09, 16.458], [-4.885, 9.559, 16.832], [-7.796, 7.431, 16.924], [-10.824, 5.491, 16.461], [-7.87, 11.119, 16.388], [-10.569, 8.984, 16.872], [-13.537, 7.309, 16.539], [-16.495, 5.7, 16.5], [-13.642, 10.709, 16.706], [-16.707, 9.34, 16.74], [-1.794, 7.789, 16.796], [-1.802, 11.404, 16.577], [-1.859, 5.901, 19.678], [-1.913, 9.432, 19.658], [-4.858, 7.639, 19.658], [-7.822, 5.773, 19.702], [-4.838, 11.228, 19.607], [-7.776, 9.39, 19.67], [-10.751, 7.458, 19.757], [-13.717, 5.753, 19.524], [-10.781, 11.006, 19.591], [-13.71, 9.208, 19.718], [-16.66, 7.539, 19.577], [-16.652, 11.053, 19.661], [-3.915, 5.833, 22.53], [-3.915, 9.332, 22.53], [-6.871, 7.582, 22.53], [-9.828, 5.833, 22.53], [-6.871, 11.081, 22.53], [-9.828, 9.332, 22.53], [-12.784, 7.582, 22.53], [-15.74, 5.833, 22.53], [-12.784, 11.081, 22.53], [-15.74, 9.332, 22.53], [-0.959, 7.582, 22.53], [-0.959, 11.081, 22.53], [-1.944, 5.833, 25.288], [-1.944, 9.331, 25.288], [-4.9, 7.582, 25.288], [-7.857, 5.833, 25.288], [-4.9, 11.081, 25.288], [-7.857, 9.331, 25.288], [-10.813, 7.582, 25.288], [-13.769, 5.833, 25.288], [-10.813, 11.081, 25.288], [-13.769, 9.331, 25.288], [-16.725, 7.582, 25.288], [-16.725, 11.081, 25.288]]}, "structure_relaxed_by_DFT": {"cell_angstrom": [[0.0, 6.997, 0.0], [-17.737, 0.0, 0.0], [0.0, 0.0, 30.788]], "elements": ["Si", "Si", "Si", "Si", "Ni", "Ni", "Ni", "Ni", "Ni", "Ni", "Ni", "Ni", "Ni", "Ni", "Ni", "Ni", "Ni", "Ni", "Ni", "Ni", "Si", "Si", "Si", "Si", "Si", "Si", "Si", "Si", "Ni", "Ni", "Ni", "Ni", "Ni", "Ni", "Ni", "Ni", "Ni", "Ni", "Ni", "Ni", "Ni", "Ni", "Ni", "Ni", "Si", "Si", "Si", "Si", "Si", "Si", "Si", "Si", "Ni", "Ni", "Ni", "Ni", "Ni", "Ni", "Ni", "Ni", "Ni", "Ni", "Ni", "Ni", "Ni", "Ni", "Ni", "Ni", "Si", "Si", "Si", "Si", "Si", "Si", "Si", "Si", "Ni", "Ni", "Ni", "Ni", "Ni", "Ni", "Ni", "Ni", "Ni", "Ni", "Ni", "Ni", "Ni", "Ni", "Ni", "Ni", "Si", "Si", "Si", "Si", "Si", "Si", "Si", "Si", "Ni", "Ni", "Ni", "Ni", "Ni", "Ni", "Ni", "Ni", "Ni", "Ni", "Ni", "Ni", "Ni", "Ni", "Ni", "Ni", "Si", "Si", "Si", "Si", "Tl", "Tl", "Tl", "Tl", "Tl", "Tl", "Tl", "Tl", "Tl", "Tl", "Tl", "Tl", "Tl", "Tl", "Tl", "Tl", "Tl", "Tl", "Tl", "Tl", "Tl", "Tl", "Tl", "Tl", "Tl", "Tl", "Tl", "Tl", "Tl", "Tl", "Tl", "Tl", "Tl", "Tl", "Tl", "Tl", "Tl", "Tl", "Tl", "Tl", "Tl", "Tl", "Tl", "Tl", "Tl", "Tl", "Tl", "Tl"], "positions_angstrom": [[-1.596, 4.337, 5.5], [-10.465, 4.337, 5.5], [-6.028, 6.163, 5.505], [-14.896, 6.163, 5.505], [-3.772, 5.594, 5.677], [-12.64, 5.594, 5.677], [-8.207, 4.902, 5.678], [-17.076, 4.902, 5.678], [-5.788, 3.937, 5.796], [-14.657, 3.937, 5.796], [-1.353, 6.564, 5.795], [-10.222, 6.564, 5.795], [-3.391, 3.1, 6.119], [-12.26, 3.1, 6.119], [-7.825, 0.4, 6.119], [-16.694, 0.4, 6.119], [-5.504, 1.392, 6.186], [-14.372, 1.392, 6.186], [-1.068, 2.112, 6.185], [-9.936, 2.112, 6.185], [-3.207, 0.841, 6.126], [-12.076, 0.841, 6.126], [-7.64, 2.659, 6.125], [-16.509, 2.659, 6.125], [-4.586, 4.32, 7.607], [-13.454, 4.32, 7.607], [-0.152, 6.175, 7.606], [-9.021, 6.175, 7.606], [-2.364, 4.958, 7.647], [-11.232, 4.958, 7.647], [-6.799, 5.538, 7.648], [-15.668, 5.538, 7.648], [-0.03, 3.887, 7.784], [-8.898, 3.887, 7.784], [-4.464, 6.609, 7.783], [-13.333, 6.609, 7.783], [-6.468, 3.054, 8.124], [-15.336, 3.054, 8.124], [-2.033, 0.445, 8.124], [-10.902, 0.445, 8.124], [-8.604, 1.446, 8.273], [-17.473, 1.446, 8.273], [-4.169, 2.053, 8.274], [-13.038, 2.053, 8.274], [-6.369, 0.784, 8.234], [-15.237, 0.784, 8.234], [-1.935, 2.716, 8.233], [-10.803, 2.716, 8.233], [-7.666, 4.295, 9.642], [-16.535, 4.295, 9.642], [-3.232, 6.2, 9.642], [-12.101, 6.2, 9.642], [-5.446, 4.945, 9.647], [-14.315, 4.945, 9.647], [-1.012, 5.55, 9.647], [-9.88, 5.55, 9.647], [-3.131, 3.918, 9.795], [-12.0, 3.918, 9.795], [-7.565, 6.577, 9.795], [-16.434, 6.577, 9.795], [-0.691, 3.075, 10.132], [-9.564, 3.077, 10.151], [-5.12, 0.419, 10.135], [-13.996, 0.425, 10.124], [-2.8, 1.436, 10.306], [-11.681, 1.432, 10.333], [-7.251, 2.064, 10.31], [-16.122, 2.068, 10.324], [-0.565, 0.794, 10.313], [-9.439, 0.797, 10.317], [-5.01, 2.7, 10.298], [-13.874, 2.705, 10.313], [-6.302, 6.205, 11.71], [-15.174, 6.213, 11.713], [-1.865, 4.282, 11.715], [-10.742, 4.301, 11.72], [-4.078, 5.538, 11.672], [-12.953, 5.587, 11.682], [-8.522, 4.953, 11.682], [-17.391, 4.928, 11.693], [-6.222, 3.923, 11.807], [-15.089, 3.931, 11.83], [-1.777, 6.563, 11.825], [-10.641, 6.58, 11.836], [-3.746, 3.084, 12.168], [-12.624, 3.123, 12.203], [-8.176, 0.416, 12.197], [-17.055, 0.4, 12.203], [-1.385, 2.038, 12.291], [-10.272, 2.046, 12.332], [-5.832, 1.456, 12.277], [-14.673, 1.46, 12.278], [-3.63, 0.801, 12.379], [-12.46, 0.833, 12.467], [-8.086, 2.708, 12.398], [-16.923, 2.686, 12.447], [-0.603, 6.177, 13.778], [-9.445, 6.243, 13.773], [-5.016, 4.287, 13.744], [-13.895, 4.345, 13.76], [-7.179, 5.534, 13.755], [-16.061, 5.559, 13.778], [-2.752, 4.925, 13.756], [-11.615, 5.02, 13.757], [-0.42, 3.927, 13.937], [-9.291, 3.967, 13.9], [-4.86, 6.541, 13.837], [-13.734, 6.587, 13.881], [-6.825, 3.015, 14.2], [-15.72, 3.082, 14.289], [-2.454, 0.414, 14.248], [-11.283, 0.501, 14.365], [-4.498, 2.066, 14.324], [-13.395, 2.118, 14.388], [-0.098, 1.396, 14.386], [-8.906, 1.431, 14.409], [-2.302, 2.688, 14.293], [-11.207, 2.8, 14.282], [-6.701, 0.76, 14.306], [-15.613, 0.808, 14.255], [-4.578, 6.136, 16.445], [-4.839, 9.608, 16.847], [-7.706, 7.353, 16.937], [-10.743, 5.458, 16.48], [-7.814, 11.078, 16.369], [-10.418, 8.97, 16.887], [-13.387, 7.273, 16.514], [-16.412, 5.85, 16.536], [-13.568, 10.66, 16.729], [-16.732, 9.525, 16.7], [-1.723, 7.875, 16.808], [-1.755, 11.491, 16.59], [-1.86, 5.922, 19.593], [-1.925, 9.466, 19.555], [-4.899, 7.642, 19.519], [-7.852, 5.704, 19.634], [-4.827, 11.248, 19.554], [-7.834, 9.384, 19.513], [-10.781, 7.363, 19.609], [-13.749, 5.648, 19.455], [-10.847, 10.945, 19.571], [-13.744, 9.077, 19.58], [-16.681, 7.545, 19.452], [-16.658, 11.067, 19.592], [-3.913, 5.826, 22.346], [-3.913, 9.325, 22.346], [-6.869, 7.576, 22.346], [-9.825, 5.826, 22.346], [-6.869, 11.074, 22.346], [-9.825, 9.325, 22.346], [-12.781, 7.576, 22.346], [-15.738, 5.826, 22.346], [-12.781, 11.074, 22.346], [-15.738, 9.325, 22.346], [-0.957, 7.576, 22.346], [-0.957, 11.074, 22.346], [-1.942, 5.826, 25.105], [-1.942, 9.325, 25.105], [-4.898, 7.576, 25.105], [-7.854, 5.826, 25.105], [-4.898, 11.074, 25.105], [-7.854, 9.325, 25.105], [-10.811, 7.576, 25.105], [-13.767, 5.826, 25.105], [-10.811, 11.074, 25.105], [-13.767, 9.325, 25.105], [-16.723, 7.576, 25.105], [-16.723, 11.074, 25.105]]}, "work_of_adhesion_is_capped": "The calculated work to part is larger than the metal's own work of cohesion, so the work of adhesion is the latter. The work to part is the interface's, and a margin of under about 0.1 J/m² doesn't settle which would break first.", "run_times": ["search of a film's placings with PET-MAD (168 atoms): 133 s on 16 vCPUs (AMD EPYC).", "r²SCAN+rVV10 relaxation of a slab, 5 runs (48 to 168 atoms): 84 to 719 s each on 16 vCPUs (AMD EPYC, Intel Xeon)."]}